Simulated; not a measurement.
{"formula": "Hf2CuSb3", "space_group": "P-4m2", "property": "band gap", "method": {"name": "HSE06, without phonons or spin–orbit coupling, but for the values that name the coupling", "program": "dft", "known_error": "In our tests HSE06 closed several narrow gaps, of up to 0.3 eV, and an optical one of 0.75 eV. A zero can also be false where the real crystal has a lower symmetry."}, "structure": {"cell": {"a": 3.903, "c": 8.549}, "sites": [["Hf", "2g", 0, 0.5, 0.2631], ["Cu", "1a", 0, 0, 0], ["Sb", "1b", 0.5, 0.5, 0], ["Sb", "2g", 0, 0.5, 0.6237]], "relaxed_in": "r²SCAN", "starting_structure": "a measured one from the Crystallography Open Database"}, "values": {"band_gap_eV": 0.0, "band_gap_with_spin_orbit_eV": 0.0}, "ground_state": {"method": "r²SCAN", "program": "dft", "energy_above_hull_meV_per_atom": 53, "band_gap_eV": 0.0, "band_gap_with_spin_orbit_eV": 0.0, "magnetic_order": "none"}, "notes_on_the_results": {"notes": ["When HSE06 is made self-consistent with spin–orbit coupling, there is still no gap."]}, "run_times": {"this_property": ["HSE06 single point with band energies (6 atoms, 128 k-points, bands at 5 k-points): 85 s on 16 vCPUs (AMD EPYC).", "r²SCAN+SOC single point with band energies (6 atoms, 196 k-points, with a search for the band edges over many further k-points): 1.8 min on 16 vCPUs (AMD EPYC).", "HSE06+SOC single point with band energies (6 atoms, 128 k-points, bands at 4 k-points): 6.9 min on 16 vCPUs (AMD EPYC).", "Together these used 2.7 vCPU-hours."]}}